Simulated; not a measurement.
{"formula": "LaIrAuAl5", "space_group": "Imm2", "property": "orbital make-up of the electronic states", "method": {"name": "r²SCAN, with Löwdin's projections of the states", "program": "our DFT code", "known_error": "In our tests on 61 crystals, our DFT code and VASP agreed within 0.05 eV on a centre and 1 point on a share nine times in ten, but another choice of orbitals often changes a share by 10 to 60% of itself, and typically moves a centre by 0.1 eV, or by 0.3 for an early metal's d and 0.7 for a metal's p."}, "notes": ["Our DFT code projects the states on free atoms' orbitals, made orthogonal by Löwdin's method, and our own script averages over energy, so counts and shares are approximate.", "A shell's centre is the mean energy of the middle 80% of its filled states, over all its element's atoms, and its marks are the means around their 10% and 90% points. Its count includes its share of the bonds, so a formally empty shell has one too.", "Energies are from the Fermi level, and states are counted down to −12 eV, or −17 for La 5d and Al 3p. A shell may have gaps between its marks, so its centre is a mean and needn't be a level. Weight in a distant band can pull a mark far out, and the centre too.", "Densities of states are of both spins, and are converged to about 5%, except beside narrow peaks and in dips. Those at the Fermi level are averaged over about 0.1 eV, so beside a steep edge they take in its tail.", "The rest of the states lies in shells that aren't named, such as most elements' outer s, or in no orbital, as between the atoms. Most metals' empty p shells aren't projected on, so their neighbours' counts and shares take in part of that weight.", "The d shell of La is wide enough to take in part of the neighbours' states, so its weight in the filled states and at the Fermi level can be too high.", "The f shell of La is empty in the free atom, so its count is mixed in from other states, and its weight in the filled states and at the Fermi level depends much on the projection.", "These states are calculated without spin–orbit coupling, which would split Au 5d and Ir 5d."], "structure": {"cell": {"a": 4.137, "b": 7.321, "c": 9.987}, "sites": [["La", "2a", 0, 0, 0], ["Ir", "2b", 0, 0.5, 0.2397], ["Au", "2b", 0, 0.5, 0.7565], ["Al", "2b", 0, 0.5, 0.0026], ["Al", "4d", 0, 0.1806, 0.6579], ["Al", "4d", 0, 0.1964, 0.3524]], "relaxed_in": "r²SCAN", "starting_structure": "a calculated one from the Open Quantum Materials Database"}, "values": {"filled_shells": {"La 5d": {"electrons_per_atom": 2.1, "centre_eV": -2.61, "lower_mark_eV": -6.4, "upper_mark_eV": -0.5}, "La 4f": {"electrons_per_atom": 0.2, "centre_eV": -1.59, "lower_mark_eV": -4.9, "upper_mark_eV": -0.2}, "Ir 5d": {"electrons_per_atom": 8.2, "centre_eV": -3.39, "lower_mark_eV": -5.0, "upper_mark_eV": -1.4}, "Au 5d": {"electrons_per_atom": 9.5, "centre_eV": -6.37, "lower_mark_eV": -7.2, "upper_mark_eV": -4.6}, "Al 3p": {"electrons_per_atom": 2.1, "centre_eV": -3.8, "lower_mark_eV": -8.0, "upper_mark_eV": -0.9}}, "states_at_the_fermi_level_per_eV_per_atom": 0.29, "mean_states_per_eV_per_atom_in_ranges_from_the_fermi_level": {"−1.5 to 0 eV": 0.39, "−0.3 to 0 eV": 0.28, "0 to 0.3 eV": 0.33, "0 to 1.5 eV": 0.34}, "shares_at_the_fermi_level_percent": {"Al 3p": 44, "La 5d": 19, "Ir 5d": 13, "La 4f": 5, "Au 5d": 3, "the rest": 16}, "states_at_the_fermi_level_per_eV_per_atom_of_its_element": {"La 5d": 0.43, "La 4f": 0.11, "Ir 5d": 0.31, "Au 5d": 0.066, "Al 3p": 0.2}}, "ground_state": {"method": "r²SCAN", "program": "our DFT code", "energy_above_hull_meV_per_atom": 53, "magnetic_order": "none"}, "notes_on_the_results": {"notes": ["Within 1.5 eV of the Fermi level the density of states, per eV and atom and averaged over about 0.1 eV, is highest (0.68) at the upper end of that range. Within 1.5 eV of the Fermi level it is lowest (0.28) at −0.15 eV."]}, "run_times": {"this_property": ["Our DFT code, r²SCAN single point with density of states (8 atoms, 10×10×10 k-mesh, 18×18×18 k-mesh for the density of states): 1.9 min on 16 vCPUs (Intel Xeon)."]}}